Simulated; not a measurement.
{"formula": "Ca2RhIr3Ga4", "space_group": "P-4m2", "property": "orbital make-up of the electronic states", "method": {"name": "r²SCAN, with Löwdin's projections of the states", "program": "our DFT code", "known_error": "In our tests on 61 crystals, our DFT code and VASP agreed within 0.05 eV on a centre and 1 point on a share nine times in ten, but another choice of orbitals often changes a share by 10 to 60% of itself, and typically moves a centre by 0.1 eV, or by 0.3 for an early metal's d and 0.7 for a metal's p."}, "notes": ["Our DFT code projects the states on free atoms' orbitals, made orthogonal by Löwdin's method, and our own script averages over energy, so counts and shares are approximate.", "A shell's centre is the mean energy of the middle 80% of its filled states, over all its element's atoms, and its marks are the means around their 10% and 90% points. Its count includes its share of the bonds, so a formally empty shell has one too.", "Energies are from the Fermi level, and states are counted down to −12 eV, or −17 for Ga 4s and Ga 4p. A shell may have gaps between its marks, so its centre is a mean and needn't be a level. Weight in a distant band can pull a mark far out, and the centre too.", "Densities of states are of both spins, and are converged to about 5%, except beside narrow peaks and in dips. Those at the Fermi level are averaged over about 0.1 eV, so beside a steep edge they take in its tail.", "The rest of the states lies in shells that aren't named, such as most elements' outer s, or in no orbital, as between the atoms. Most metals' empty p shells aren't projected on, so their neighbours' counts and shares take in part of that weight.", "The empty d shell of Ca is projected on for the shares, and not for the counts.", "The d shell of Ca is wide enough to take in part of the neighbours' states, so its weight at the Fermi level can be too high.", "These states are calculated without spin–orbit coupling, which would split Ir 5d."], "values": {"filled_shells": {"Rh 4d": {"electrons_per_atom": 8.5, "centre_eV": -2.14, "lower_mark_eV": -4.1, "upper_mark_eV": -0.9}, "Ir 5d": {"electrons_per_atom": 8.3, "centre_eV": -2.44, "lower_mark_eV": -4.4, "upper_mark_eV": -1.1}, "Ga 4s": {"electrons_per_atom": 1.2, "centre_eV": -6.93, "lower_mark_eV": -8.9, "upper_mark_eV": -2.7}, "Ga 4p": {"electrons_per_atom": 2.2, "centre_eV": -3.35, "lower_mark_eV": -6.4, "upper_mark_eV": -0.9}}, "states_at_the_fermi_level_per_eV_per_atom": 0.33, "mean_states_per_eV_per_atom_in_ranges_from_the_fermi_level": {"−1.5 to 0 eV": 0.64, "−0.3 to 0 eV": 0.33, "0 to 0.3 eV": 0.35, "0 to 1.5 eV": 0.39}, "shares_at_the_fermi_level_percent": {"Ir 5d": 33, "Ga 4p": 33, "Rh 4d": 10, "Ca 3d": 9, "Ga 4s": 6, "the rest": 10}, "states_at_the_fermi_level_per_eV_per_atom_of_its_element": {"Ca 3d": 0.14, "Rh 4d": 0.32, "Ir 5d": 0.36, "Ga 4s": 0.051, "Ga 4p": 0.27}}, "structure": {"cell": {"a": 4.246, "c": 10.065}, "sites": [["Ca", "2g", 0, 0.5, 0.2394], ["Rh", "1a", 0, 0, 0], ["Ir", "1b", 0.5, 0.5, 0], ["Ir", "2g", 0, 0.5, 0.6296], ["Ga", "1c", 0.5, 0.5, 0.5], ["Ga", "1d", 0, 0, 0.5], ["Ga", "2g", 0, 0.5, 0.8746]], "relaxed_in": "r²SCAN", "starting_structure": "a calculated one from the Alexandria database"}, "ground_state": {"method": "r²SCAN", "program": "our DFT code", "energy_above_hull_meV_per_atom": 0, "magnetic_order": "none"}, "notes_on_the_results": {"notes": ["Within 1.5 eV of the Fermi level the density of states, per eV and atom and averaged over about 0.1 eV, is highest (1.05) at the lower end of that range. Within 1.5 eV of the Fermi level it is lowest (0.32) at +0.05 eV."]}, "run_times": {"this_property": ["Our DFT code, r²SCAN single point with density of states, 2 runs (10 atoms, 324 k-points, 1,792-point k-mesh for the density of states): 35 to 38 s each on 16 vCPUs (AMD EPYC).", "Of these, the runs added for the analysis of the shells (methods run: r²SCAN) used 10 vCPU-minutes.", "Of these, the runs added for the analysis of the Fermi level (methods run: r²SCAN) used 9.3 vCPU-minutes.", "A calculation may also rest on runs that weren't added for it."]}}